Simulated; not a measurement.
{"fragment": "Hf(NH2)I", "formula": "HfH2NI", "face": "HfN(100)", "about": "Part of a network of reactions for the thermal atomic layer deposition of HfN on itself. The slab was cut from the crystal at rev-vdW-DF2's lattice (a = 4.529 Å), and is 6.9 Å thick, with its lowest 50% of atoms held and Hf and N outermost. In rev-vdW-DF2 it had the lowest surface energy of 6 endings with the film's own formula, of 6 low-index faces that aren't polar, each in its smallest cell. In rev-vdW-DF2's tests of this slab with Cl, CO and an adatom, a finer k-mesh than the energies' moved an energy of adsorption by up to 0.02 eV (1.1%), a wider cell (where the site was the same) by 0.01 eV (0.6%), and more held layers by 0.07 eV (3.0%), where the percentages are of those energies' mean size. Its low work function can bring the program's warning of density in the vacuum, but 7.5 Å more vacuum moved the energies of NH₃, NH₂ and Br by at most 0.001 eV (0.1% of their binding). Vibrations are taken on a rigid slab, so by the reduced mass the stretch of a bond to one of its N, other than H's, can be a quarter or more too low.", "method": "Plane-wave PAW DFT. rev-vdW-DF2 made the structures and vibrations, from starts that learned potentials proposed, and r²SCAN+rVV10, optB88-vdW and RPBE are single points on those structures. optB88-vdW is close kin to rev-vdW-DF2, so their agreement shows little, and RPBE has no dispersion, so it binds large fragments too weakly. A star marks what is adsorbed. Each fragment is alone in its cell on a clean face, where a film that grows is crowded and rough. Energies are electronic, with no zero-point energy unless they say so. The slab is Hf40N40, with its lowest 40 atoms held, in a cell of 1.03 nm² by 22.5 Å, with a dipole correction. Its k-mesh is 2×2 shifted for structures and 3×3 for energies, which are extrapolated from a Gaussian smearing of 0.2 eV. Each energy had a search for lower electronic states. rev-vdW-DF2's also tested for a magnet, and the other methods have spin only where it found one. Free molecules and solids were relaxed in rev-vdW-DF2 too, in cells and meshes of their own, and each method has one cutoff for them and the slab. Atoms count as bonded within 1.22 times the sum of their covalent radii plus 0.1 Å, and hollows of different stacking aren't told apart. Wavenumbers are with the slab held still, so by the reduced mass the stretch of a bond to one of its atoms is too low, by up to about half where that atom is much the lighter.", "search": "The learned potential PET-MAD relaxed 112 starts, which were made by docking it at random sites. It then tried 64 changes to the lowest. Another learned potential relaxed 144 more starts. DFT relaxed 1 of the proposed structures.", "known_errors": ["Against 9 binding energies of H, O and small molecules on Ru, Rh and Ir, derived from measurements, the mean absolute error was 0.33 eV (29% of the mean size) in rev-vdW-DF2, 0.49 (43%) in r²SCAN+rVV10, 0.33 (29%) in optB88-vdW and 0.29 (25%) in RPBE. In rev-vdW-DF2, all of them were too strong. RPBE's error is mostly that of NH₃ and two alkanes, which it binds too weakly or not at all. In rev-vdW-DF2, 7 differences between them of over 0.2 eV (0.61 on average) were 25% off, and 100% had the right sign. So rev-vdW-DF2 missed our pass mark (0.2 eV and 25%, with differences under 50% off and 85% right in sign). Trends between faces are barely tested. No measured case had a halogen, a precursor or a large ligand, or was on Mo or a compound.", "In all 26 whole reactions that were checked against tabulated enthalpies (of metal halides, carbonyls and RuO₄), all four methods put the way from the gaseous precursor to the film too far uphill, by a mean 1.6 to 1.9 eV a molecule (47% to 57% of the mean size). Their spread doesn't show this error, and how it's shared among the steps is unknown.", "A random 75 early fragments were searched again, about three times as hard and from another seed. In rev-vdW-DF2 that found a state over 0.1 eV lower (3% of a mean formation energy) in 6 of them, by at most 0.8 eV. The larger ones among them had had about 50 to 65 starts on PET-MAD, where later ones have 112."], "formation_energy_eV": {"reaction": "Hf(solid) + HI(g) + NH3(g) → Hf(NH2)I* + H2(g)", "rev-vdW-DF2": -3.38, "r²SCAN+rVV10": -3.8, "optB88-vdW": -3.63, "RPBE": -2.36, "range": "1.44 eV, 44% of their mean size (0.42 eV without RPBE)", "signs": "agree"}, "in_rev-vdW-DF2": {"bonded": "Hf to 4 Hf and 1 N; I to 1 Hf; N to 1 Hf", "bonds_to_the_slab_Å": {"Hf1–N(s)": [2.07], "Hf1–Hf(s)": [3.1, 3.11, 3.11, 3.15], "I2–Hf(s)": [3.08], "N3–Hf(s)": [2.32]}, "own_bonds_Å": {"Hf1–I2": 2.84, "Hf1–N3": 2.14, "N3–H4": 1.03, "N3–H5": 1.03}, "bader_charge_e": -0.27, "bader_charges_e": {"Hf1": 1.05, "I2": -0.66, "N3": -1.35, "H4": 0.34, "H5": 0.34}, "work_function_eV": {"clean": 2.87, "with_it": 3.1}, "d_band_centre_of_the_bonded_atoms_when_clean_eV": 1.44, "largest_move_of_a_slab_atom_Å": 0.13, "wavenumbers_cm-1": "31 58 72 77 131 139 171 318 445 485 591 610 1450 3311 3394", "structure_Å": "Hf1 0.00 0.00 2.05; I2 -2.40 1.18 3.00; N3 1.91 -0.94 2.28; H4 2.66 -0.39 2.71; H5 1.92 -1.88 2.72; Hf(s) -2.10 1.05 -0.06; Hf(s) -1.06 -2.06 -0.04; Hf(s) 2.06 -1.03 -0.03; Hf(s) 1.01 2.08 -0.03; N(s) -0.02 0.01 -0.03"}, "run_times": ["a search for a fragment's poses with the learned potential PET-MAD (85 atoms): 353 s on 16 vCPUs (AMD EPYC).", "relaxations with a learned potential, and not DFT (85 atoms): 15 s on one shared H100.", "rev-vdW-DF2 relaxation of a slab, 2 runs (80 to 85 atoms): 41 to 198 s each on 16 vCPUs (AMD EPYC, Intel Xeon).", "rev-vdW-DF2 single point on a slab, with a search for lower electronic states, 3 runs (80 to 85 atoms): 29 to 485 s each on 16 vCPUs (AMD EPYC).", "r²SCAN+rVV10 single point on a slab, with a search for lower electronic states, 2 runs (80 to 85 atoms): 345 to 399 s each on 16 vCPUs (Intel Xeon).", "optB88-vdW single point on a slab, with a search for lower electronic states, 2 runs (80 to 85 atoms): 76 to 164 s each on 16 vCPUs (AMD EPYC, Intel Xeon).", "RPBE single point on a slab, with a search for lower electronic states, 2 runs (80 to 85 atoms): 51 to 73 s each on 16 vCPUs (AMD EPYC).", "rev-vdW-DF2 force constants of an adsorbate by finite differences in the DFT code (85 atoms): 476 s on 16 vCPUs (AMD EPYC)."]}